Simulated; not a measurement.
{"formula": "Cs3Cd2PuCl9", "space_group": "P-3m1", "property": "relaxed structure and formation energy", "method": {"name": "r²SCAN+U (U = 1 eV on Pu)", "program": "dft", "known_error": "On 18 oxides and halides of Np and Pu in our tests, each left out of the fit of its elements' energies, it missed measured formation enthalpies by 0.04 eV per atom on average, but, partly against estimated enthalpies, it put some halides 0.05 to 0.27 too low."}, "notes": ["A learned potential took the relaxation's first steps, and DFT finished it. No distortion of lower symmetry was looked for, except any that an order of spins or orbitals brings, so the crystal may be unstable against one.", "The values with spin–orbit coupling rest on a further run, with no atom moved and the spins started along c. All the others leave it out.", "The hull is built from a list of measured and predicted phases of these elements, in the same method. Most of those were relaxed by a learned potential and then loosely by DFT, which in a few left the potential's cell as it was.", "The energies of the metals with a U, and of O₂, F₂ and Cl₂, each have a shift that is fitted to measured formation enthalpies.", "The density takes Pu's mass number as 244.", "The states at the Fermi level are averaged over about 0.1 eV.", "A label such as Cs1 counts that element's sites, in the structure's order.", "The formation energy is relative to bcc Cs, hcp Cd, Pu's fitted energy and Cl₂'s fitted energy.", "Our list of phases has no other structure of this formula, so none was compared.", "In our tests, r²SCAN+U put plutonium's dihalides, Pu₂Cl₅ and Pu₂Br₅ 40 to 110 meV per atom below mixtures of the metal and the trihalide. That is doubtful, since a study of the phase diagram of Pu and PuCl₃ found no lower chloride (Los Alamos report LADC-5728).", "The moments on plutonium are the spins alone, without the orbital moment, which opposes the spin and is usually as large or larger. The real moments on plutonium, and their order, may be quite different, and in many such metals they vanish. With five 5f electrons plutonium's real moment is about 1 μB at most, and with six it is zero, so a larger spin here doesn't mean a larger real moment.", "Plutonium has no stable isotope, so this crystal is radioactive.", "The formation energy isn't corrected for spin–orbit coupling.", "r²SCAN+U can choose the wrong magnetic order, or give one to a crystal that really has none."], "caution": "Some of these results are doubtful; see the notes after them.", "values": {"formation_energy_eV_per_atom": -1.963, "energy_above_hull_meV_per_atom": 56, "band_gap_eV": 0.0, "states_at_fermi_level_per_eV_per_atom": 0.24, "unenhanced_sommerfeld_coefficient_mJ_per_K2_per_mol_of_atoms": 0.57, "density_g_per_cm3": 4.16, "volume_Å3_per_atom": 31.6, "magnetic_order": "antiferromagnetic", "kind_of_order_is_decided_in_this_method": true, "net_moment_μB_per_formula_unit": 0.0, "band_gap_with_spin_orbit_eV": 0.0, "states_at_fermi_level_with_spin_orbit_per_eV_per_atom": 0.25, "dimensions_of_bonding": 3, "is_polar": false, "nearest_neighbours_Å": {"Cd–Cl": 2.64, "Pu–Cl": 2.78, "Cs–Cl": 3.74}, "neighbours": {"Cs1": "12 Cl (6 at 3.82 and 6 at 3.84 Å) [CsCl₁₂ cuboctahedron]", "Cs2": "12 Cl (3 at 3.74, 6 at 3.82 and 3 at 3.89 Å) [CsCl₁₂ cuboctahedron]", "Cd": "6 Cl (3 at 2.64 and 3 at 2.69 Å) [CdCl₆ octahedron]", "Pu": "6 Cl at 2.78 Å [PuCl₆ octahedron]", "Cl1": "2 Cd at 2.64 Å (180° apart) and 4 Cs (2 at 3.74 and 2 at 3.82 Å)", "Cl2": "1 Cd at 2.69 Å, 1 Pu at 2.78 Å and 4 Cs (2 at 3.82, 1 at 3.84 and 1 at 3.89 Å)"}, "lowest_mixture_of_other_formulas": [{"formula": "CsCdCl3", "space_group": "P6_3/mmc", "share_of_atoms": 0.5, "formation_energy_eV_per_atom": -1.784, "structure_is_from": "the Materials Project"}, {"formula": "Cs3PuCl6", "space_group": "C2/c", "share_of_atoms": 0.333, "formation_energy_eV_per_atom": -2.399, "structure_is_by_analogy": true}, {"formula": "PuCl3", "space_group": "P6_3/m", "share_of_atoms": 0.133, "formation_energy_eV_per_atom": -2.461, "structure_is_from": "the Materials Project"}, {"formula": "Cd", "share_of_atoms": 0.033}], "energy_above_that_mixture_meV_per_atom": 56}, "structure": {"cell": {"a": 7.647, "c": 9.36}, "sites": [["Cs", "1a", 0, 0, 0], ["Cs", "2d", "1/3", "2/3", 0.3227], ["Cd", "2d", "1/3", "2/3", 0.8449], ["Pu", "1b", 0, 0, 0.5], ["Cl", "3e", 0.5, 0, 0], ["Cl", "6i", 0.1721, 0.8279, 0.6704]], "relaxed_in": "r²SCAN+U (U = 1 eV on Pu)", "before_relaxation": {"source": "a calculated one from the Alexandria database", "space_group": "P-3m1", "cell": {"a": 7.734, "c": 9.483}, "sites": [["Cs", "1a", 0, 0, 0], ["Cs", "2d", "1/3", "2/3", 0.3192], ["Cd", "2d", "1/3", "2/3", 0.844], ["Pu", "1b", 0, 0, 0.5], ["Cl", "3e", 0.5, 0, 0], ["Cl", "6i", 0.1685, 0.8315, 0.6668]]}}, "notes_on_the_results": {"notes": ["Through its 6 Cl, Cd shares corners with 3 Cd (Cd–Cl–Cd 180°) and 3 Pu. Through its 6 Cl, Pu shares corners with 6 Cd. That count leaves out Cs.", "An order of the f orbitals shifts atoms by up to 0.04 Å, which is averaged out in the structure that is given.", "Occupations of the f shells' natural orbitals, out of 1 for each spin, with U = 1 eV on Pu: Pu, majority 1.00 × 3, 0.99, 0.98, 0.62, 0.03 and minority 0.02 × 3, 0.01 × 3, 0.00. These 5f orbitals are found without spin–orbit coupling, which would mix them, so the real states are combinations of them.", "The electrons with a U may settle in several states, and this is the lowest that a search found in this cell. The orbitals with a U have less symmetry than the starting structure, and the atoms were free to follow.", "The crystal comes out as a metal with its U, which suits insulators: a U favours moments, and an order of charges or orbitals that would open a gap can be missed."]}, "run_times": {"relaxation_and_ground_state": ["The learned potential PET-OMat, first guess at the structure, which DFT may not use (15 atoms): 10 s on 4 vCPUs (Intel Xeon).", "r²SCAN+U single point, 4 runs (15 atoms, 18 k-points, spin-polarised): 94 s to 3.3 min each on 4 vCPUs (Intel Xeon), summing to 8.8 min.", "r²SCAN+U single point, 11 runs (spin-polarised, light settings): from 25 s to 2.4 min (both of those: 30 atoms, 32 k-points) on 16 vCPUs, summing to 11 min.", "r²SCAN+U search for the lowest filling of the orbitals, 3 runs (spin-polarised, light settings): from 88 s (30 atoms, 4 k-points) to 14 min (15 atoms, 9 k-points) on 4 vCPUs (Intel Xeon), summing to 18 min.", "r²SCAN+U relaxation, 6 runs (spin-polarised): from 5.6 min (15 atoms, 192 k-points, 4 steps) to 11 min (30 atoms, 96 k-points, 4 steps) on 16 vCPUs (Intel Xeon), summing to 48 min.", "r²SCAN+U single point with band energies (30 atoms, 96 k-points, bands at 104 k-points, spin-polarised): 8.0 min on 16 vCPUs (Intel Xeon).", "r²SCAN+U single point with density of states (30 atoms, 30 k-points, 240-point k-mesh for the density of states, spin-polarised): 4.1 min on 16 vCPUs (Intel Xeon).", "r²SCAN+U+SOC single point with density of states (30 atoms, 30 k-points, 240-point k-mesh for the density of states): 89 min on 16 vCPUs (Intel Xeon).", "Together these used 44 vCPU-hours."]}}